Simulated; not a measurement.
{"formula": "C16H12N2O8Zn", "space_group": "Fdd2", "property": "effective masses", "method": {"name": "r²SCAN+rVV10 without spin–orbit coupling or phonons, as the bare bands' conductivity masses, averaged over each edge's carriers at 300 K", "program": "The DFT code and BoltzTraP2 26.3.1"}, "notes": ["A carrier's mass is the harmonic mean over directions.", "The distance to the next band is the least at one k-point, among the states within 0.1 eV of the edge.", "A density-of-states mass gives the effective density of states at 300 K, and can lie under the conductivity mass where a band isn't parabolic.", "Values are capped at 50 mₑ. A heavier mass is only rough, and the interpolation's noise can make it far too light.", "Coordinates of k are in the reciprocal axes of the conventional cell.", "The remaining notes are on the crystal's structure and ground state.", "The gap in r²SCAN+rVV10 is typically 20 to 30% too narrow, by our tests."], "caution": "Some of these results are doubtful; see the notes after them.", "structure": {"cell": {"a": 12.28, "b": 34.5, "c": 7.14}, "sites": [["N", "16b", 0.0591, 0.1738, 0.0018], ["H", "16b", -0.0035, 0.2685, 0.4813], ["H", "16b", 0.0047, 0.2111, 0.211], ["H", "16b", 0.0391, 0.1515, 0.2687], ["H", "16b", 0.0765, 0.069, 0.8217], ["H", "16b", 0.0879, 0.125, 0.6005], ["H", "16b", 0.1289, 0.2256, 0.1019], ["Zn", "8a", 0, 0, 0.3109], ["C", "16b", 0.0481, 0.2134, 0.0792], ["C", "16b", 0.0536, 0.074, 0.2046], ["C", "16b", 0.0513, 0.144, 0.1229], ["C", "16b", 0.0585, 0.106, 0.0623], ["C", "16b", 0.0715, 0.0986, 0.8718], ["C", "16b", 0.0736, 0.1672, 0.8162], ["C", "16b", 0.079, 0.1295, 0.7496], ["C", "16b", 0.0895, 0.1999, 0.6778], ["O", "16b", 0.0464, 0.0399, 0.1346], ["O", "16b", 0.0531, 0.1949, 0.5188], ["O", "16b", 0.0581, 0.0822, 0.373], ["O", "16b", 0.1048, 0.4784, 0.9877]], "relaxed_in": "r²SCAN+rVV10", "starting_structure": "a measured one from the Crystallography Open Database"}, "values": {"electron_mass_mₑ": 8.0, "electron_masses_by_direction_mₑ": {"along c": 4.8, "along a": 7.0, "along b": 41}, "electron_density_of_states_mass_mₑ": 6.2, "effective_density_of_conduction_states_at_300_K_per_cm3": 3.9e+20, "conduction_bottom_at": "Γ", "distance_to_the_next_conduction_band_eV": 0.0, "hole_mass_mₑ": 21, "hole_masses_by_direction_mₑ": {"along c": 7.7, "along a": "over 50", "along b": "over 50"}, "hole_density_of_states_mass_mₑ": 18, "effective_density_of_valence_states_at_300_K_per_cm3": 2e+21, "valence_top_at": "zone-boundary point k = (0.5, 0.5, 0.5)", "distance_to_the_next_valence_band_eV": 0.0}, "ground_state": {"method": "r²SCAN+rVV10", "program": "dft", "energy_above_hull_meV_per_atom": 218, "magnetic_order": "none"}, "notes_on_the_results": {"notes": ["Holes, whose edge lies at the zone-boundary point k = (0.5, 0.5, 0.5): 7.72 mₑ along c, 75 along a and 540 along b, with a harmonic mean of 20.7. Their density-of-states mass, with all bands and valleys, is 18.4 mₑ. Two bands meet at the edge, to within 5 meV.", "HSE06 puts the valence top near k = (0, 0, 0.4), so the holes' masses may differ from these."], "on_the_method": {"known_error": "We have no test on bands as narrow as its electrons' and holes', whose masses depend strongly on the functional, and whose real carriers often hop as small polarons."}}, "run_times": {"this_property": ["r²SCAN+rVV10 single point with band energies, 6 runs (78 atoms, 15 k-points): from 10 s (bands at 1 k-point) to 3.6 min (bands at 320 k-points) on 16 vCPUs (AMD EPYC), summing to 8.5 min.", "BoltzTraP2, band interpolation and Boltzmann transport (78 atoms, 18 bands, 107 irreducible k-points): 5 s on 4 vCPUs (AMD EPYC).", "Together these used 2.3 vCPU-hours."]}}